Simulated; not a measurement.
{"property": "adsorption energy beyond DFT", "adsorbate": "SiCl4", "adsorbate_name": "silicon tetrachloride", "adsorbate_formula": "Cl4Si", "surface": "bare C54-TiSi₂(001)", "series": ["Adsorption of the chlorosilanes on bare C54-TiSi₂(001), changing the number of Cl", "Adsorption of the methylchlorosilanes on bare C54-TiSi₂(001), changing the number of Cl", "Adsorption of the compounds SiX4 on bare C54-TiSi₂(001), changing the ligands", "Adsorption of the compounds MCl4 on bare C54-TiSi₂(001), changing the central atom M", "Adsorption of SiCl4 on bare silicides and aluminides, changing the compound"], "definition": "The energy of the slab with one adsorbate, less those of the relaxed clean slab and the free adsorbate, so that a negative one means binding. It has no zero-point, thermal or spin–orbit term.", "slab": "The slab was cut from the bulk crystal, with 4 atomic layers. The lowest 2 are held at the bulk's places. Its cell has 32 Ti and 64 Si, and one adsorbate on one side, which is 0.64 per nm².", "structures": "A value beyond DFT is from single points on r²SCAN+rVV10's lattice and structures, and not at its own minimum. The structure with the adsorbate is the lowest found in which it stays whole, from poses that learned potentials proposed. 2 of its Cl are each bonded to 1 Ti of the surface.", "methods": {"RPA": "Exact exchange and the RPA's correlation on PBEsol's orbitals, with PAW, cutoffs of 570 eV for the orbitals and 200 eV for the response, and the DFT code's own corrections for that cutoff and for the mesh. It takes the whole slab, without spin, in a cell 24 Å high, with a shifted 2×2 mesh, and the free adsorbate in a box. The slab has Fermi–Dirac smearing of 0.1 eV.", "the functionals": "Plane-wave PAW DFT, with a dipole correction and Gaussian smearing of 0.2 eV, extrapolated to none. r²SCAN+rVV10 relaxed the slabs at a cutoff of 570 eV with a shifted 2×2 mesh, and their energies are single points with a Γ-centred 3×3 mesh. rev-vdW-DF2, vdW-DF2 and optB88-vdW each relaxed the lowest structure and its references again, with no search of its own (so a looser form may be lower in it) and with the slab scaled to its own lattice, at 510 eV (570 for vdW-DF2 and optB88-vdW). The free adsorbate is in a box, at Γ with 0.01 eV of smearing. The DFT code's cutoffs are the middle of a smooth edge, and its single points have its search for lower electronic states. The slab's runs have no spin."}, "known_errors": {"beyond DFT": "This sort of face and adsorbate is unchecked against measurements. In tests of convergence alone, a finer mesh or a higher response cutoff moved the RPA by 0.01 eV (1%) on average.", "the functionals": "This sort of face wasn't checked against measurements. On others r²SCAN+rVV10 mostly bound small adsorbates too strongly, with mean errors of 23% for atoms, radicals and CO on bare metals, 31% for other molecules there and 41% on bare conducting compounds. Against the RPA on its own structures, on Cu, Ru, Mo and TiN, r²SCAN+rVV10 bound molecules more strongly by 0.42 eV on average (44%, in 38 cases), and atoms and radicals by 0.45 eV (12%, in 17). rev-vdW-DF2 did so by 21% and 13%. In 70 random cases, two searches that were at least as thorough as this one differed by over 0.05 eV in five (by up to 1.2 eV, or about 50%), and in a sixth only one of them found a minimum with the molecule whole. So a lower structure is missed in a few per cent or more. In 25 cases, 1.3 to 2 times the area moved the energy by 0.02 eV on average (1%), and 0.19 at most. On ten metallic faces two more held layers moved CO's and O's energies by 0.06 eV on average (2%), and by 0.13 at most."}, "notes": ["This four-layer slab takes a slight (2×1) distortion, which is calculated and not a measured one.", "The energies here count from a higher, metastable form.", "In r²SCAN+rVV10 the search also met a lower product of a reaction, so the whole adsorbate is at best metastable."], "adsorption_energy_eV": {"RPA": -0.48, "r²SCAN+rVV10": -0.73, "optB88-vdW": -0.8}, "agreement": "All the methods agree on the sign.", "structure": {"about": "In Å, from the slab's nearest atom, with z along the outward normal.", "cell_ang": [[12.547, 0.0, 0.0], [-1.763, 12.492, 0.0], [0.0, 0.0, 27.0]], "adsorbate": ["Si -2.35 -0.18 3.59", "Cl -3.07 1.70 3.47", "Cl -3.67 -1.52 2.76", "Cl -0.47 -0.28 2.76", "Cl -2.14 -0.72 5.52"], "nearest_atoms_of_the_slab": ["Ti 0.00 0.00 0.00", "Ti -4.23 -1.60 0.00", "Si -1.58 -2.38 -0.10", "Si -2.65 0.75 -0.10", "Si 0.94 -2.44 -0.04", "Ti -3.54 3.15 -0.04", "Si -3.44 -4.32 0.04", "Si -5.17 0.83 -0.04", "Si -0.80 2.71 0.04", "Si -6.14 -3.55 0.04"]}, "run_times": ["the RPA on PBEsol's orbitals, in the DFT code, 2 runs (96 to 101 atoms): 2,400 to 2,599 s each on one H100.", "the RPA on PBEsol's orbitals, for the free adsorbate, in the DFT code (5 atoms): 21 s on one H100."]}